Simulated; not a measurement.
{"formula": "Ca3LaAu4", "space_group": "Im-3m", "property": "orbital make-up of the electronic states", "method": {"name": "r²SCAN, with Löwdin's projections of the states", "program": "our DFT code", "known_error": "In our tests on 61 crystals, our DFT code and VASP agreed within 0.05 eV on a centre and 1 point on a share nine times in ten, but another choice of orbitals often changes a share by 10 to 60% of itself, and typically moves a centre by 0.1 eV, or by 0.3 for an early metal's d and 0.7 for a metal's p."}, "notes": ["Our DFT code projects the states on free atoms' orbitals, made orthogonal by Löwdin's method, and our own script averages over energy, so counts and shares are approximate.", "A shell's centre is the mean energy of the middle 80% of its filled states, over all its element's atoms, and its marks are the means around their 10% and 90% points. Its count includes its share of the bonds, so a formally empty shell has one too.", "Energies are from the Fermi level, and states are counted down to −12 eV, or −17 for La 5d. A shell may have gaps between its marks, so its centre is a mean and needn't be a level. Weight in a distant band can pull a mark far out, and the centre too.", "Densities of states are of both spins, and are converged to about 5%, except beside narrow peaks and in dips. Those at the Fermi level are averaged over about 0.1 eV, so beside a steep edge they take in its tail.", "The empty d shell of Ca is projected on for the shares, and not for the counts.", "The d shells of Ca and La are wide enough to take in part of the neighbours' states, so their weight in the filled states and at the Fermi level can be too high.", "The f shell of La is empty in the free atom, so its count is mixed in from other states, and its weight in the filled states and at the Fermi level depends much on the projection.", "These states are calculated without spin–orbit coupling, which would split Au 5d."], "caution": "Some of these results are doubtful; see the notes after them.", "values": {"filled_shells": {"La 5d": {"electrons_per_atom": 2.7, "centre_eV": -2.54, "lower_mark_eV": -5.4, "upper_mark_eV": -0.2}, "La 4f": {"electrons_per_atom": 0.2, "centre_eV": -2.36, "lower_mark_eV": -5.1, "upper_mark_eV": -0.1}, "Au 5d": {"electrons_per_atom": 9.7, "centre_eV": -4.79, "lower_mark_eV": -5.3, "upper_mark_eV": -4.1}}, "states_at_the_fermi_level_per_eV_per_atom": 0.67, "mean_states_per_eV_per_atom_in_ranges_from_the_fermi_level": {"−1.5 to 0 eV": 0.38, "−0.3 to 0 eV": 0.64, "0 to 0.3 eV": 0.71, "0 to 1.5 eV": 0.6}, "shares_at_the_fermi_level_percent": {"Ca 3d": 29, "La 5d": 22, "Au 5d": 5, "La 4f": 3, "the rest": 41}, "states_at_the_fermi_level_per_eV_per_atom_of_its_element": {"Ca 3d": 0.53, "La 5d": 1.17, "La 4f": 0.18, "Au 5d": 0.063}}, "structure": {"cell": {"a": 7.299}, "sites": [["Ca", "6b", 0, 0.5, 0.5], ["La", "2a", 0, 0, 0], ["Au", "8c", 0.25, 0.25, 0.25]], "relaxed_in": "r²SCAN", "starting_structure": "a calculated one from the Alexandria database"}, "ground_state": {"method": "r²SCAN", "program": "our DFT code", "energy_above_hull_meV_per_atom": 37, "magnetic_order": "none"}, "notes_on_the_results": {"notes": ["Within 1.5 eV of the Fermi level the density of states, per eV and atom and averaged over about 0.1 eV, is highest (1.07) at the upper end of that range. Within 1.5 eV of the Fermi level it is lowest (0.11) at the lower end of that range.", "The rest of the states lies in shells that aren't named, such as most elements' outer s, or in no orbital, as between the atoms. At the Fermi level it is so large that the named shells are a poor description. Most metals' empty p shells aren't projected on, so their neighbours' counts and shares take in part of that weight."]}, "run_times": {"this_property": ["Our DFT code, r²SCAN single point with density of states, 2 runs (8 atoms, 7×7×7 k-mesh, 13×13×13 k-mesh for the density of states): 25 to 26 s each on 4 vCPUs (AMD EPYC).", "Of these, the runs added for the analysis of the shells (methods run: r²SCAN) used 1.7 vCPU-minutes.", "Of these, the runs added for the analysis of the Fermi level (methods run: r²SCAN) used 1.7 vCPU-minutes.", "A calculation may also rest on runs that weren't added for it."]}}